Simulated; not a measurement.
{"formula": "InGa3N4", "space_group": "Cm", "property": "core-level shift in X-ray photoemission", "of": {"line": "N 1s", "reference": "TiN, in space group 225"}, "method": {"name": "r²SCAN without spin–orbit coupling, with a core electron taken out of one atom in a supercell of 64 atoms, and the valence electrons relaxed (ΔSCF). Our own script subtracts the reference crystal's result", "program": "VASP 6.6.1, with our DFT code and pydefect 0.10.1 for a charged supercell's images", "known_error": "In our tests on 31 lines of mostly covalent crystals with a gap and no oxygen or halogen, it missed the measured shifts by 0.3 eV on average, usually too high, and by about 0.9 in diamond, AlN and ZnS, while in ionic oxides most shifts were about 1 eV too high."}, "notes": ["The hole leaves the supercell charged. The screening part includes a correction of +0.36 eV for its periodic images, with the electrons' permittivity of 5.9 to 6.2 that our DFT code gives in r²SCAN.", "Counted from the valence band's top, as the known error's measurements of such crystals are too, a shift tells as much of that top as of the atom's charge. Counted from the Fermi level, as most spectra are, the line would lie higher by up to that top's real distance from the conduction band. The top is r²SCAN's, whose error differs between kinds of state, so a small shift between two crystals with unlike tops may be the functional's.", "The sites of N are numbered as the structure lists them, and a value without a site is the mean over its atoms.", "A positive shift is a higher binding energy than the reference's. The initial-state part is from the level's depth in the ground state, and the screening part is positive where the hole is screened less well than in the reference. Satellites, vibrations and surfaces are left out.", "The level's depth is from the crystal's own cell, and the screening part from two runs of the supercell with the same settings, with the hole and without. There the hole's atom is a species of its own, and the others may have softer PAW files.", "The reference was calculated at its measured structure.", "The remaining notes are on the crystal's structure and ground state.", "The gap in r²SCAN is typically 20 to 30% too narrow, by our tests."], "structure": {"cell": {"a": 12.063, "b": 3.266, "c": 5.681, "beta": 117.8}, "sites": [["In", "2a", 0, 0, 0], ["Ga", "2a", 0.2459, 0, 0.5812], ["Ga", "2a", 0.4981, 0, 0.5038], ["Ga", "2a", 0.7542, 0, 0.0913], ["N", "2a", 0.1994, 0, 0.1997], ["N", "2a", 0.4265, 0, 0.7427], ["N", "2a", 0.6864, 0, 0.6925], ["N", "2a", 0.9374, 0, 0.2919]], "relaxed_in": "r²SCAN", "starting_structure": "an ordered model of a disordered alloy, made by putting other elements into a structure from the Materials Project or the Crystallography Open Database and relaxing it with the learned potential PET-OMat"}, "values": {"binding_energy_from_the_valence_band_top_eV": 395.65, "binding_energy_shift_eV": -1.52, "initial_state_part_eV": -2.18, "screening_part_eV": 0.66, "binding_energy_from_the_valence_band_top_by_site_eV": {"N1": 395.71, "N2": 395.36, "N3": 395.9, "N4": 395.63}, "binding_energy_shift_by_site_eV": {"N1": -1.46, "N2": -1.81, "N3": -1.27, "N4": -1.54}, "initial_state_part_by_site_eV": {"N1": -2.11, "N2": -2.5, "N3": -1.91, "N4": -2.21}, "screening_part_by_site_eV": {"N1": 0.65, "N2": 0.68, "N3": 0.64, "N4": 0.67}, "counted_from": "the valence band's top", "reference_counted_from": "the Fermi level"}, "ground_state": {"method": "r²SCAN", "program": "our DFT code", "energy_above_hull_meV_per_atom": 55, "magnetic_order": "none"}, "run_times": {"this_property": ["Our DFT code, r²SCAN DFPT permittivity and Born charges with their ground state (8 atoms, 200 k-points, 1,080-point k-mesh for the density and further k-points of its own for the field's response): 48 s on 16 vCPUs (AMD EPYC).", "pydefect, image-charge correction: 2 s on 4 vCPUs (AMD EPYC).", "Its runs, timed or not, include those on its reference."]}}